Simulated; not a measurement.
{"formula": "Zn3PI2Br", "space_group": "Pm", "property": "relaxed structure and formation energy", "method": {"name": "r²SCAN+rVV10", "program": "dft", "known_error": "On compounds with a large volume per atom in our tests, it missed measured formation enthalpies by 0.06 eV per atom and volumes by 1.7% on average. Its competing phases and elements may have used any of our builds. Put on one zero, their energies agreed within 0.13 meV per atom in nine of ten, but about one magnetic run in fifty ended in another state."}, "notes": ["A learned potential took the relaxation's first steps, and DFT finished it. No distortion of lower symmetry was looked for, except any that an order of spins or orbitals brings, so the crystal may be unstable against one.", "The values with spin–orbit coupling rest on a further run, with no atom moved. All the others leave it out.", "The hull is built from a list of measured and predicted phases of these elements, in the same method. Most of those were relaxed by a learned potential and then loosely by DFT, which in a few left the potential's cell as it was.", "A label such as Zn1 counts that element's sites, in the structure's order.", "Our list of phases has no other structure of this formula, so none was compared.", "The gap in r²SCAN+rVV10 is typically 20 to 30% too narrow, by our tests."], "values": {"formation_energy_eV_per_atom": -0.599, "energy_above_hull_meV_per_atom": 10, "cohesive_energy_eV_per_atom": 2.45, "band_gap_eV": 2.18, "gap_is_direct": true, "least_direct_gap_eV": 2.18, "density_g_per_cm3": 4.78, "volume_Å3_per_atom": 27.84, "magnetic_order": "none", "formation_energy_with_spin_orbit_eV_per_atom": -0.591, "band_gap_with_spin_orbit_eV": 2.1, "least_direct_gap_with_spin_orbit_eV": 2.1, "dimensions_of_bonding": 3, "is_polar": true, "nearest_neighbours_Å": {"Zn–P": 2.28, "Zn–Br": 2.6, "Zn–I": 2.6}, "neighbours": {"Zn1": "1 P at 2.29 Å, 2 Br at 2.60 Å and 1 I at 2.62 Å [ZnPBr₂I tetrahedron, angles 102 to 121°]", "Zn2": "1 P at 2.28 Å and 3 I (1 at 2.60 and 2 at 2.70 Å) [ZnPI₃ tetrahedron, angles 98 to 120°]", "Zn3": "2 P at 2.29 Å (125° apart), 1 Br at 2.70 Å and 1 I at 2.78 Å [ZnP₂BrI tetrahedron, angles 96 to 125°]", "P": "4 Zn (1 at 2.28 and 3 at 2.29 Å)", "I1": "2 Zn at 2.60 and 2.62 Å (106° apart)", "I2": "3 Zn (2 at 2.70 and 1 at 2.78 Å)", "Br": "3 Zn (2 at 2.60 and 1 at 2.70 Å)"}, "shortest_distances_of_other_pairs_Å": {"Zn–Zn": 3.61}, "lowest_mixture_of_other_formulas": [{"formula": "Zn3PI3", "space_group": "Pm", "share_of_atoms": 0.667, "formation_energy_eV_per_atom": -0.536, "structure_is_by_analogy": true}, {"formula": "Zn3PBr3", "space_group": "Pm", "share_of_atoms": 0.333, "formation_energy_eV_per_atom": -0.755, "structure_is_from": "the Materials Project"}], "energy_above_that_mixture_meV_per_atom": 10}, "structure": {"cell": {"a": 6.813, "b": 4.067, "c": 7.034, "beta": 90.21}, "sites": [["Zn", "1a", 0, 0, 0], ["Zn", "1a", 0.458, 0, 0.7277], ["Zn", "1b", 0.0316, 0.5, 0.5773], ["P", "1a", 0.1242, 0, 0.6985], ["I", "1a", 0.6214, 0, 0.0617], ["I", "1b", 0.6259, 0.5, 0.5343], ["Br", "1b", 0.1134, 0.5, 0.2024]], "relaxed_in": "r²SCAN+rVV10", "before_relaxation": {"source": "a calculated one, made by putting other elements into a structure from the Materials Project or the Crystallography Open Database and relaxing it with the learned potential PET-OMat", "space_group": "Pm", "cell": {"a": 6.954, "b": 4.124, "c": 7.249, "beta": 90.4}, "sites": [["Zn", "1a", 0, 0, 0], ["Zn", "1a", 0.4561, 0, 0.7281], ["Zn", "1b", 0.029, 0.5, 0.5868], ["P", "1a", 0.1235, 0, 0.7036], ["I", "1a", 0.6231, 0, 0.0547], ["I", "1b", 0.6246, 0.5, 0.536], ["Br", "1b", 0.1035, 0.5, 0.2044]]}}, "notes_on_the_results": {"notes": ["Through its 1 P, 1 I and 2 Br, Zn1 shares corners with 8 Zn (Zn–P/Br/I–Zn 103 to 118°). Through its 1 P and 3 I, Zn2 shares corners with 8 Zn (Zn–P/I–Zn 98 to 112°). Through its 2 P, 1 I and 1 Br, Zn3 shares corners with 10 Zn (Zn–P/I/Br–Zn 104 to 125°).", "The formation energy is relative to hcp Zn, black P (measured enthalpies usually start from red P or else from white P, which lies higher), solid I₂ and solid Br₂.", "No moments survive from a start with parallel spins.", "The band gap is direct, at Γ."]}, "run_times": {"relaxation_and_ground_state": ["The learned potential PET-MAD, first guess at the structure, which DFT may not use (7 atoms): 10 s on 4 vCPUs (Intel Xeon).", "r²SCAN+rVV10 single point (7 atoms, 48 k-points, spin-polarised): 3 s on one H100 GPU.", "r²SCAN+rVV10 single point, 2 runs (7 atoms): 7 s (36 k-points) and 22 s (192 k-points) on 4 vCPUs (Intel Xeon).", "r²SCAN+rVV10 relaxation (7 atoms, 48 k-points, 5 steps): 13 s on 4 vCPUs (Intel Xeon 6975P-C).", "r²SCAN+rVV10 single point with band energies (7 atoms, 48 k-points, bands at 100 k-points): 19 s on 16 vCPUs (Intel Xeon).", "r²SCAN+rVV10 single point with band energies (7 atoms, 48 k-points, bands at 5 k-points): 6 s on 4 vCPUs (Intel Xeon 6975P-C).", "r²SCAN+rVV10+SOC single point with band energies (7 atoms, 36 k-points, bands at 11 k-points): 7 s on 16 vCPUs (AMD EPYC).", "Together these used 11 vCPU-minutes and 3 s of an H100."]}}